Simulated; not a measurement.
{"formula": "Ce7FeBr12", "space_group": "R-3", "property": "relaxed structure and formation energy", "method": {"name": "r²SCAN+rVV10", "program": "dft", "known_error": "On compounds with a large volume per atom in our tests, it missed measured formation enthalpies by 0.06 eV per atom and volumes by 1.7% on average. Its competing phases and elements may have used any of our builds. Put on one zero, their energies agreed within 0.13 meV per atom in nine of ten, but about one magnetic run in fifty ended in another state."}, "notes": ["The hull is built from a list of measured and predicted phases of these elements, in the same method. Most of those were relaxed by a learned potential and then loosely by DFT, which in a few left the potential's cell as it was.", "In our tests the cohesive energies of 22 transition metals missed by 0.4 eV per atom on average, and a compound carries its elements' errors in proportion.", "A label such as Ce1 counts that element's sites, in the structure's order.", "Our list of phases has no other structure of this formula, so none was compared.", "r²SCAN leaves the 4f electron of trivalent Ce at the Fermi level, which can make an insulator a metal. A partly filled 4f shell has several states in r²SCAN, and a calculation can end in one that is up to 0.1 eV per atom above the lowest.", "Its gap is called direct or indirect in the zone of the magnetic cell, which is twice as large as the crystal's primitive cell and folds its bands.", "Beside the open 4f shell of trivalent Ce, Eu or Yb, the gap in r²SCAN+rVV10 usually opens at the 4f levels, and was 4 to 8 times too narrow in our tests on five oxides.", "r²SCAN+rVV10 can choose the wrong magnetic order, or give one to a crystal that really has none.", "The moment on Ce is the spin alone, without the orbital moment, which opposes the spin and is usually larger.", "r²SCAN puts the magnetic metals Cr, Fe and Co too low in energy beside many of their compounds, so this crystal's energy above the hull may be too high."], "caution": "Some of these results are doubtful; see the notes after them.", "structure": {"cell": {"a": 15.012, "c": 10.377}, "sites": [["Ce", "3a", 0, 0, 0], ["Ce", "18f", 0.0422, 0.1631, 0.3452], ["Fe", "3b", 0, 0, 0.5], ["Br", "18f", 0.0217, 0.5875, 0.1607], ["Br", "18f", 0.0495, 0.1874, 0.8411]], "relaxed_in": "r²SCAN+rVV10", "before_relaxation": {"source": "a calculated one from the Alexandria database", "space_group": "R-3", "cell": {"a": 15.218, "c": 10.29}, "sites": [["Ce", "3a", 0, 0, 0], ["Ce", "18f", 0.0411, 0.1613, 0.3467], ["Fe", "3b", 0, 0, 0.5], ["Br", "18f", 0.0238, 0.5846, 0.1604], ["Br", "18f", 0.0476, 0.1823, 0.8388]]}}, "values": {"formation_energy_eV_per_atom": -1.762, "energy_above_hull_meV_per_atom": 16, "cohesive_energy_eV_per_atom": 4.42, "band_gap_eV": 0.18, "gap_is_direct": true, "least_direct_gap_eV": 0.18, "density_g_per_cm3": 4.91, "volume_Å3_per_atom": 33.75, "magnetic_order": "antiferromagnetic", "kind_of_order_is_decided_in_this_method": false, "net_moment_μB_per_formula_unit": 0.0, "dimensions_of_bonding": 3, "is_polar": false, "nearest_neighbours_Å": {"Ce–Fe": 2.73, "Ce–Br": 3.01}, "neighbours": {"Ce1": "6 Br at 3.02 Å [CeBr₆ octahedron]", "Ce2": "1 Fe at 2.73 Å, 5 Br at 3.01 to 3.12 Å and 4 Ce (2 at 3.81 and 2 at 3.90 Å)", "Fe": "6 Ce at 2.73 Å [octahedron]", "Br1": "3 Ce (1 at 3.01, 1 at 3.02 and 1 at 3.12 Å)", "Br2": "3 Ce (1 at 3.02, 1 at 3.06 and 1 at 3.07 Å)"}, "lowest_mixture_of_other_formulas": [{"formula": "Ce2Br5", "space_group": "P2_1/m", "share_of_atoms": 0.84, "formation_energy_eV_per_atom": -2.117, "structure_is_from": "the Materials Project"}, {"formula": "Ce", "share_of_atoms": 0.11}, {"formula": "Fe", "share_of_atoms": 0.05}], "energy_above_that_mixture_meV_per_atom": 16}, "notes_on_the_results": {"notes": ["DFT reaches this structure both by itself and after a learned potential has taken the relaxation's first steps. No distortion of lower symmetry was looked for, except any that an order of spins or orbitals brings, so the crystal may be unstable against one.", "Its opposed spins lie so far apart that its lead over parallel ones probably comes from another filling of the orbitals, and not from their coupling, so the kind of order isn't decided.", "Through its 6 Br, Ce1 shares edges with 6 Ce. Through its 5 Br, Ce2 shares edges with 2 Ce, and corners with 6 Ce (Ce–Br–Ce 77 to 177°). That count leaves out Fe.", "The formation energy is relative to fcc Ce, ferromagnetic bcc Fe and solid Br₂.", "Against the structure on which the magnetic orders were first compared, the lowest one's relaxation shifts atoms by up to 0.05 Å."]}, "run_times": {"relaxation_and_ground_state": ["The learned potential PET-OMat, first guess at the structure, which DFT may not use (20 atoms): 10 s on 4 vCPUs (AMD EPYC).", "r²SCAN+rVV10 single point, 20 runs (spin-polarised): from 5.0 min (20 atoms, 3×3×3 k-mesh) to 38 min (20 atoms, 160 k-points) on 16 vCPUs, summing to 5.6 h.", "r²SCAN+rVV10 relaxation, with its SCF unconverged, 6 runs (20 atoms, spin-polarised): from 2.2 min (4×4×4 k-mesh) to 15 min (162 k-points) on 16 vCPUs, summing to 50 min.", "r²SCAN+rVV10 relaxation, 5 runs (20 atoms, spin-polarised): from 16 min (4×4×4 k-mesh, 2 steps) to 79 min (162 k-points, 6 steps) on 32 vCPUs (Intel Xeon), summing to 4.2 h.", "r²SCAN+rVV10 relaxation (20 atoms, 3×3×3 k-mesh, spin-polarised, 4 steps): 15 min on 16 vCPUs (Intel Xeon).", "r²SCAN+rVV10 single point, 27 runs: from 11 s (20 atoms, 54 k-points, light settings) to 6.8 min (40 atoms, 80 k-points, spin-polarised) on 16 vCPUs, summing to 71 min.", "r²SCAN+rVV10 single point, with its SCF unconverged (20 atoms, 162 k-points, spin-polarised): 13 min on 16 vCPUs (Intel Xeon).", "r²SCAN+rVV10 relaxation (40 atoms, 18 k-points, spin-polarised, 5 steps): 1.9 min on 16 vCPUs (Intel Xeon).", "r²SCAN+rVV10 single point with band energies, 3 runs (40 atoms, 80 k-points, spin-polarised): from 5.2 min (bands at 34 k-points) to 13 min (bands at 100 k-points) on 16 vCPUs (Intel Xeon), summing to 26 min.", "Together these used 270 vCPU-hours."]}}